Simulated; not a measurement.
{"formula": "Sr3ZnPtO6", "space_group": "R-3c", "property": "point defect", "of": {"defect": "Li on Sr's site"}, "method": {"name": "HSE06 supercell at one k-point, with the atoms held where r²SCAN left them after a search in PBEsol, and corrected for its size", "program": "VASP 6.6.1, with our DFT code for the band gap and the permittivities, and pydefect 0.10.1 for the correction", "known_error": "Only two deep acceptors' levels were checked, which were 0.06 and 0.13 eV deeper than measured; it binds localised holes less deeply than our study in r²SCAN, by up to 2 eV in the widest gaps."}, "notes": ["Charges from +1 to −1 were calculated, in a supercell of 66 atoms whose images lie 9.6 Å apart. There, at one mean-value k-point, away from Γ, VASP relaxed ten defect structures with PBEsol, and then, with r²SCAN, the best at each charge that the defect held. A relaxation stops, often at its first step in the second functional, once it is predicted to gain under 4 meV more in the first or 8 meV in the second, and that gain is counted. One that runs out of steps may have up to 50 meV left. The size correction (after Kumagai and Oba) uses a static permittivity of 12.9 to 13.5 by axis.", "Only the nearest neighbours are listed, so longer bonds may be left out.", "In such a compound of Pt, HSE06's gap may be too wide as well as too narrow, and the levels' depths err with it.", "The remaining notes are on the crystal's structure and ground state.", "In our tests on compounds of Rh, Ir, Pd, Pt or Au with oxygen or a halogen, the gap in r²SCAN was typically 30 to 50% narrower than HSE06's, which may itself be too wide."], "structure": {"cell": {"a": 9.602, "c": 11.245}, "sites": [["Sr", "18e", 0.3644, 0, 0.25], ["Zn", "6a", 0, 0, 0.25], ["Pt", "6b", 0, 0, 0], ["O", "36f", 0.0202, 0.1727, 0.3861]], "relaxed_in": "r²SCAN", "starting_structure": "a measured one from the Crystallography Open Database"}, "values": {"host_band_gap_eV": 4.39, "stable_charges": [0, -1], "further_charges_may_be_stable": true, "transition_levels": [{"charges": "0/-1", "above_valence_band_eV": 0.49, "below_conduction_band_eV": 3.9}]}, "ground_state": {"method": "r²SCAN", "program": "our DFT code", "energy_above_hull_meV_per_atom": 0, "magnetic_order": "none"}, "notes_on_the_results": {"notes": ["VASP then ran HSE06 on two of the defect's structures and on the perfect cell, with the atoms held. Those are the states that were stable in r²SCAN or might become so, and the hybrid hasn't tested any other charge. The valence-band top is the perfect cell's highest level, moved by r²SCAN's step from its k-point to the true top, and the gap of 4.4 eV is HSE06's by our DFT code. These values leave out spin–orbit coupling, which narrows the ground state's gap by 0.07 eV.", "As the Fermi level rises through the gap, the defect's charge goes from 0 to −1. (0/−1) lies 0.49 eV above the valence-band top and 3.90 eV below the conduction-band bottom. No positive state was found to be stable in the gap (but no starting structure put a second hole into the first one's distortion).", "Counting from the valence-band top, the study from r²SCAN's energies, in the same gap, has (0/−1) at 0.78 eV. That study's energy at a charge of 0 isn't plain r²SCAN's, whose self-interaction tends to spread a carrier. The trapped hole's energy is taken from its orbital, as calculated in the same structure without that carrier.", "At a charge of −1, it has 3 O at 1.93 to 2.16 Å, where Sr had 8 O at 2.47 to 2.71 Å (of which 5 O are now 2.96 to 3.61 Å away), and lies 0.8 Å off the site. At a charge of 0, with one unpaired electron and 65% of the atoms' spin on one Pt and one O, it has 3 O at 1.93 to 2.12 Å, where Sr had 8 O at 2.47 to 2.71 Å (of which 5 O are now 2.96 to 3.62 Å away), and lies 0.8 Å off the site.", "With self-interaction taken out, the study in r²SCAN traps a hole 0.78 eV from the valence-band top, at a charge of 0. Methods can differ by half an eV or more on such a carrier, even on one structure."]}, "run_times": {"this_property": ["Our DFT code, r²SCAN single point (22 atoms, 32 k-points): 11 s on 4 vCPUs (Intel Xeon).", "Our DFT code, HSE06 single point with band energies (22 atoms, 3×3×3 k-mesh, bands at 2 k-points): 35 s on 16 vCPUs (AMD EPYC).", "Our DFT code, r²SCAN single point with band energies (22 atoms, 80 k-points, bands at 4 k-points): 19 s on 4 vCPUs (Intel Xeon).", "Our DFT code, r²SCAN DFPT Γ-point phonons, permittivity and Born charges with their ground state (22 atoms, 32 k-points, further k-points of its own for the field's response): 57 s on 16 vCPUs (Intel Xeon).", "pydefect, finite-size charge corrections, 23 runs: 2 to 3 s each on 4 vCPUs (AMD EPYC), summing to 47 s.", "Its runs, timed or not, include those on the perfect crystal, and the semilocal search for the defect's structures."]}}